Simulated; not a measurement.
{"formula": "C7H5Cl5OTi", "space_group": "P-1", "property": "electric field gradients and quadrupole couplings", "method": {"name": "r²SCAN+rVV10", "program": "dft", "known_error": "In our tests on 74 crystals, 83 quadrupole couplings of various elements lay typically 10% from the measured ones, and within 25% four times in five, though small ones can be far off."}, "notes": ["The gradients are for atoms at rest. Vzz is the tensor's principal value of largest size. A coupling is the size of eQVzz/h, for the isotope's tabulated quadrupole moment Q (Stone, IAEA, INDC(NDS)-0833, 2021). A site's number counts its element's sites in the structure's order.", "Our tests had no ²H. Where water or a CH₃, NH₃ or NH₄ group turns, a measured coupling is an average, and can be far smaller.", "The remaining notes are on the crystal's structure and ground state.", "In a crystal of molecules, the gap in r²SCAN+rVV10 was typically 35 to 45% narrower than by G₀W₀ in our tests."], "structure": {"cell": {"a": 8.116, "b": 8.806, "c": 9.329, "alpha": 64.35, "beta": 77.73, "gamma": 72.7}, "sites": [["Ti", "2i", 0.0541, 0.3137, 0.4308], ["H", "2i", 0.1226, 0.7421, 0.0618], ["H", "2i", 0.1557, 1.0139, 0.829], ["H", "2i", 0.2978, 0.1255, 0.1283], ["H", "2i", 0.3296, 0.3961, 0.8953], ["H", "2i", 0.4457, 0.0798, 0.7364], ["C", "2i", 0.2484, 0.7726, 0.0187], ["C", "2i", 0.2675, 0.9243, 0.8898], ["C", "2i", 0.3631, 0.5041, 0.2364], ["C", "2i", 0.3938, 0.657, 0.0976], ["C", "2i", 0.4243, 0.1547, 0.086], ["C", "2i", 0.4309, 0.9608, 0.8377], ["C", "2i", 0.4418, 0.3063, 0.9556], ["O", "2i", 0.2227, 0.4647, 0.2733], ["Cl", "2i", 0.0278, 0.6891, 0.7817], ["Cl", "2i", 0.143, 0.392, 0.6253], ["Cl", "2i", 0.1457, 0.8068, 0.3841], ["Cl", "2i", 0.2705, 0.0814, 0.4854], ["Cl", "2i", 0.4688, 0.6232, 0.6454]], "relaxed_in": "r²SCAN+rVV10", "starting_structure": "a measured one from the Crystallography Open Database"}, "values": {"sites": {"Ti": {"Vzz_1e21_V_per_m2": 1.69, "asymmetry": 0.66, "isotope": "49Ti", "quadrupole_coupling_size_MHz": 10.1, "highest_NQR_line_MHz": 2.06}, "H1": {"Vzz_1e21_V_per_m2": 2.84, "asymmetry": 0.05, "isotope": "2H", "quadrupole_coupling_size_MHz": 0.196, "highest_NQR_line_MHz": 0.15}, "H2": {"Vzz_1e21_V_per_m2": 2.85, "asymmetry": 0.06, "isotope": "2H", "quadrupole_coupling_size_MHz": 0.197, "highest_NQR_line_MHz": 0.151}, "H3": {"Vzz_1e21_V_per_m2": 2.85, "asymmetry": 0.06, "isotope": "2H", "quadrupole_coupling_size_MHz": 0.197, "highest_NQR_line_MHz": 0.151}, "H4": {"Vzz_1e21_V_per_m2": 2.81, "asymmetry": 0.06, "isotope": "2H", "quadrupole_coupling_size_MHz": 0.194, "highest_NQR_line_MHz": 0.148}, "H5": {"Vzz_1e21_V_per_m2": 2.84, "asymmetry": 0.04, "isotope": "2H", "quadrupole_coupling_size_MHz": 0.196, "highest_NQR_line_MHz": 0.149}, "C1": {"Vzz_1e21_V_per_m2": 3.56, "asymmetry": 0.24}, "C2": {"Vzz_1e21_V_per_m2": 3.17, "asymmetry": 0.01}, "C3": {"Vzz_1e21_V_per_m2": -3.72, "asymmetry": 0.78}, "C4": {"Vzz_1e21_V_per_m2": -1.9, "asymmetry": 0.68}, "C5": {"Vzz_1e21_V_per_m2": 3.16, "asymmetry": 0.03}, "C6": {"Vzz_1e21_V_per_m2": 4.02, "asymmetry": 0.02}, "C7": {"Vzz_1e21_V_per_m2": 3.52, "asymmetry": 0.23}, "O": {"Vzz_1e21_V_per_m2": -13.3, "asymmetry": 0.46, "isotope": "17O", "quadrupole_coupling_size_MHz": 8.24, "highest_NQR_line_MHz": 2.38}, "Cl1": {"Vzz_1e21_V_per_m2": 7.32, "asymmetry": 0.13, "Vzz_axis": "towards a neighbouring Ti", "isotope": "35Cl", "quadrupole_coupling_size_MHz": 14.5, "highest_NQR_line_MHz": 7.25}, "Cl2": {"Vzz_1e21_V_per_m2": -9.27, "asymmetry": 0.39, "Vzz_axis": "at 88° to its shortest bond (to Ti)", "isotope": "35Cl", "quadrupole_coupling_size_MHz": 18.3, "highest_NQR_line_MHz": 9.39}, "Cl3": {"Vzz_1e21_V_per_m2": 7.07, "asymmetry": 0.1, "Vzz_axis": "towards a neighbouring Ti", "isotope": "35Cl", "quadrupole_coupling_size_MHz": 14.0, "highest_NQR_line_MHz": 7.0}, "Cl4": {"Vzz_1e21_V_per_m2": 6.79, "asymmetry": 0.19, "Vzz_axis": "towards a neighbouring Ti", "isotope": "35Cl", "quadrupole_coupling_size_MHz": 13.4, "highest_NQR_line_MHz": 6.75}, "Cl5": {"Vzz_1e21_V_per_m2": 32.4, "asymmetry": 0.42, "Vzz_axis": "towards a neighbouring C", "isotope": "35Cl", "quadrupole_coupling_size_MHz": 64.0, "highest_NQR_line_MHz": 32.9}}}, "ground_state": {"method": "r²SCAN+rVV10", "program": "dft", "energy_above_hull_meV_per_atom": 150, "magnetic_order": "none"}, "notes_on_the_results": {"notes": ["By Löwdin's projections, Cl1's p orbital along the axis of Vzz holds 1.69 electrons, and the two across it 1.84 each on average; Cl2's p orbital along the axis of Vzz holds 1.91 electrons, and the two across it 1.77 each on average; Cl5's p orbital along the axis of Vzz holds 1.28 electrons, and the two across it 1.89 each on average. These counts move charge from anions to cations, so they compare only between sites with like neighbours, and to about 0.03 electron. In our tests such counts followed large changes of a gradient, but not always those of about 10%."]}, "run_times": {"this_property": ["r²SCAN+rVV10 single point with electric field gradients (38 atoms, 80 k-points): 20 s on 16 vCPUs (AMD EPYC).", "r²SCAN+rVV10 single point (38 atoms, 80 k-points): 28 s on 16 vCPUs (AMD EPYC).", "Together these used 13 vCPU-minutes."]}}